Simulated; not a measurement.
{"formula": "Zr3O2", "space_group": "R-3c", "property": "orbital make-up of the electronic states", "method": {"name": "r²SCAN, with Löwdin's projections of the states", "program": "our DFT code", "known_error": "In our tests on 61 crystals, our DFT code and VASP agreed within 0.05 eV on a centre and 1 point on a share nine times in ten, but another choice of orbitals often changes a share by 10 to 60% of itself, and typically moves a centre by 0.1 eV, or by 0.3 for an early metal's d and 0.7 for a metal's p."}, "notes": ["Our DFT code projects the states on free atoms' orbitals, made orthogonal by Löwdin's method, and our own script averages over energy, so counts and shares are approximate.", "A shell's centre is the mean energy of the middle 80% of its filled states, over all its element's atoms, and its marks are the means around their 10% and 90% points. Its count includes its share of the bonds, so a formally empty shell has one too.", "What a shell has below the lowest energy that is counted, as in the 2s bands of N, O and F, is left out, so its count can be short.", "Energies are from the Fermi level, and states are counted down to −12 eV. A shell may have gaps between its marks, so its centre is a mean and needn't be a level. Weight in a distant band can pull a mark far out, and the centre too.", "Densities of states are of both spins, and are converged to about 5%, except beside narrow peaks and in dips. Those at the Fermi level are averaged over about 0.1 eV, so beside a steep edge they take in its tail.", "The rest of the states lies in shells that aren't named, such as most elements' outer s, or in no orbital, as between the atoms. Most metals' empty p shells aren't projected on, so their neighbours' counts and shares take in part of that weight."], "values": {"filled_shells": {"Zr 4d": {"electrons_per_atom": 2.8, "centre_eV": -2.58, "lower_mark_eV": -7.6, "upper_mark_eV": -0.5}, "O 2p": {"electrons_per_atom": 4.8, "centre_eV": -7.17, "lower_mark_eV": -8.1, "upper_mark_eV": -6.0}}, "states_at_the_fermi_level_per_eV_per_atom": 0.16, "mean_states_per_eV_per_atom_in_ranges_from_the_fermi_level": {"−1.5 to 0 eV": 0.55, "−0.3 to 0 eV": 0.28, "0 to 0.3 eV": 0.15, "0 to 1.5 eV": 0.49}, "shares_at_the_fermi_level_percent": {"Zr 4d": 88, "O 2p": 5, "the rest": 7}, "states_at_the_fermi_level_per_eV_per_atom_of_its_element": {"Zr 4d": 0.24, "O 2p": 0.021}}, "structure": {"cell": {"a": 5.603, "c": 15.866}, "sites": [["Zr", "18e", 0.3312, 0, 0.25], ["O", "12c", 0, 0, 0.1627]], "relaxed_in": "r²SCAN", "starting_structure": "a calculated one from the Alexandria database"}, "ground_state": {"method": "r²SCAN", "program": "our DFT code", "energy_above_hull_meV_per_atom": 64, "magnetic_order": "none"}, "notes_on_the_results": {"notes": ["Within 1.5 eV of the Fermi level the density of states, per eV and atom and averaged over about 0.1 eV, is highest (0.91) at +1.35 eV. Within 1.5 eV of the Fermi level it is lowest (0.14) at +0.10 eV."]}, "run_times": {"this_property": ["Our DFT code, r²SCAN single point with density of states (10 atoms, 8×8×8 k-mesh, 14×14×14 k-mesh for the density of states): 15 s on 16 vCPUs (AMD EPYC)."]}}